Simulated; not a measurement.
{"formula": "LiLaPH", "space_group": "P4/nmm", "property": "orbital make-up of the electronic states", "method": {"name": "r²SCAN, with Löwdin's projections of the states", "program": "our DFT code", "known_error": "In our tests on 61 crystals, our DFT code and VASP agreed within 0.05 eV on a centre and 1 point on a share nine times in ten, but another choice of orbitals often changes a share by 10 to 60% of itself, and typically moves a centre by 0.1 eV, or by 0.3 for an early metal's d and 0.7 for a metal's p."}, "notes": ["Our DFT code projects the states on free atoms' orbitals, made orthogonal by Löwdin's method, and our own script averages over energy, so counts and shares are approximate.", "A shell's centre is the mean energy of the middle 80% of its filled states, over all its element's atoms, and its marks are the means around their 10% and 90% points. Its count includes its share of the bonds, so a formally empty shell has one too.", "Energies are from the valence-band top, and states are counted down to −12 eV, or −17 for La 5d and P 3p. A shell may have gaps between its marks, so its centre is a mean and needn't be a level. Weight in a distant band can pull a mark far out, and the centre too.", "The shares of the highest filled and the lowest empty state are means over any states that are degenerate with them. Those within 0.3 eV can differ, since a flatter band nearby can outweigh that state.", "The rest of the states lies in shells that aren't named, such as most elements' outer s, or in no orbital, as between the atoms. Most metals' empty p shells aren't projected on, so their neighbours' counts and shares take in part of that weight.", "The d shell of La is wide enough to take in part of the neighbours' states, so its weight in the filled states can be too high.", "The f shell of La is empty in the free atom, so its count is mixed in from other states, and its weight in the filled states depends much on the projection.", "r²SCAN puts the empty f levels of La too low, so their share of the lowest empty states can be too high."], "values": {"filled_shells": {"La 5d": {"electrons_per_atom": 1.9, "centre_eV": null, "lower_mark_eV": null, "upper_mark_eV": -1.0}, "La 4f": {"electrons_per_atom": 0.2, "centre_eV": -1.64, "lower_mark_eV": -4.3, "upper_mark_eV": -0.5}, "P 3p": {"electrons_per_atom": 4.3, "centre_eV": -1.6, "lower_mark_eV": -2.8, "upper_mark_eV": -0.7}, "H 1s": {"electrons_per_atom": 1.1, "centre_eV": -3.57, "lower_mark_eV": -4.3, "upper_mark_eV": -1.8}}, "shares_within_0.3_eV_of_the_valence_band_top_percent": {"P 3p": 73, "La 5d": 12, "H 1s": 6, "La 4f": 6, "the rest": 3}, "shares_within_0.3_eV_of_the_conduction_band_bottom_percent": {"La 5d": 86, "La 4f": 5, "P 3p": 4, "the rest": 5}, "shares_of_the_highest_filled_state_percent": {"P 3p": 68, "La 5d": 17, "H 1s": 10, "La 4f": 3, "the rest": 2}, "shares_of_the_lowest_empty_state_percent": {"La 5d": 91, "La 4f": 3, "the rest": 5}}, "structure": {"origin_choice": 2, "cell": {"a": 4.02, "c": 8.36}, "sites": [["Li", "2a", 0.75, 0.25, 0], ["La", "2c", 0.25, 0.25, 0.3281], ["P", "2c", 0.25, 0.25, 0.8111], ["H", "2b", 0.75, 0.25, 0.5]], "relaxed_in": "r²SCAN", "starting_structure": "a calculated one from the Alexandria database"}, "ground_state": {"method": "r²SCAN", "program": "our DFT code", "energy_above_hull_meV_per_atom": 5, "magnetic_order": "none"}, "notes_on_the_results": {"notes": ["Part of La 5d lies far down, among the s bands, which pull its lower mark down to −7.3 eV, and can pull its centre too, which comes out at −2.74 eV, so neither is given as a value.", "The remaining notes are on the crystal's structure and ground state.", "At its size, the gap in r²SCAN is typically 20 to 40% too narrow, by our tests, and can be under half the real one."]}, "run_times": {"this_property": ["Our DFT code, r²SCAN single point with density of states (8 atoms, 196 k-points, 1,372-point k-mesh for the density of states): 9 s on 16 vCPUs (Intel Xeon)."]}}